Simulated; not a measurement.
{"formula": "TiW4B6", "space_group": "Cmmm", "property": "surface energy and work function", "of": {"face": "(0 0 1)", "terminations": ["W2B4, with TiW2B2 at 1.58 Å beneath it as cut", "TiW2B2, with W2B4 at 1.58 Å beneath it as cut"]}, "method": {"name": "r²SCAN on a slab", "program": "dft", "known_error": "In our r²SCAN tests, work functions were 0.2 eV too low on average and up to 0.7 (37 faces of 16 crystals), and five elements' mean surface energies within 21% of measurement; compounds' are untested."}, "notes": ["The surface stress is rough: in our test on one face of a metal, it went from 0.8 to 1.9 N/m with the mesh and the thickness.", "The cut breaks 35.1 W–B (2.31 to 2.36 Å), 23.4 W–W (2.83 to 3.16 Å), 17.6 Ti–B (2.37 to 2.41 Å) and 2.9 Ti–Ti (3.16 Å) bonds per nm², for the two new faces together.", "The slab's two sides differ, so its energy and stress are their means, and any pair of numbers is in the order of the terminations.", "The slab is bare and stoichiometric. A learned potential (PET-OMat) chose its cut and starting positions, from which r²SCAN relaxed it, with its middle held. A reconstruction may have been missed, and no other thickness was tried.", "The values leave out spin–orbit coupling."], "values": {"mean_surface_energy_J_per_m2": 3.89, "work_function_eV": [5.0, 4.64], "mean_tensile_surface_stress_averaged_over_directions_N_per_m": 3.2, "outer_atoms_move_out_from_slab_middle_A": [{"W": -0.16, "B": -0.01}, {"Ti": -0.05, "W": -0.16, "B": 0.01}]}, "structure": {"cell": {"a": 3.075, "b": 22.217, "c": 3.165}, "sites": [["Ti", "2a", 0, 0, 0], ["W", "4i", 0, 0.3848, 0], ["W", "4j", 0, 0.1947, 0.5], ["B", "4i", 0, 0.2732, 0], ["B", "4j", 0, 0.0816, 0.5], ["B", "4j", 0, 0.4606, 0.5]], "relaxed_in": "r²SCAN", "starting_structure": "a guess, made by putting other elements into another crystal's structure, and relaxing or resizing it with learned potentials", "slab": {"atoms": 44, "thickness_A": 12.7, "surface_cell": {"a": 3.07, "b": 11.21, "gamma": 97.9}}}, "ground_state": {"method": "r²SCAN", "program": "dft", "energy_above_hull_meV_per_atom": 10, "magnetic_order": "none"}, "run_times": {"this_property": ["The learned potential PET-OMat, first guess at the structure, which DFT may not use (11 atoms): 9 s on 4 vCPUs (Intel Xeon).", "The learned potential PET-OMat, screening and relaxations of candidate slabs, 4 runs (at most 112 atoms): from 22 s (1 face) to 3.9 min (15 faces) on 16 vCPUs, summing to 6.0 min.", "r²SCAN relaxation in a fixed cell, 4 runs (cell with vacuum): from 12 s (11 atoms, 144 k-points, 5 steps) to 2.4 min (88 atoms, 24 k-points, 6 steps) on 16 vCPUs, summing to 5.0 min.", "r²SCAN single point (11 atoms, 324 k-points, cell with vacuum): 24 s on 4 vCPUs (Intel Xeon).", "r²SCAN single point, 7 runs: from 13 s (11 atoms, 1,890 k-points) to 1.7 min (88 atoms, 45 k-points, cell with vacuum) on 16 vCPUs, summing to 4.8 min.", "Together these used 4.3 vCPU-hours.", "These runs were for 4 cuts of its faces together."]}}